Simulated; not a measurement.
{"step": "SiH2I2* → SiH2I* + I*", "covered_by": "Si*, 18 in the cell, or 16.1 a nm²", "face": "CoSi₂(111)", "about": "Part of a network of reactions for the thermal atomic layer deposition of CoSi2 on itself. The slab was cut from the crystal at rev-vdW-DF2's lattice (a = 5.349 Å), and is 10.7 Å thick, with its lowest 50% of atoms held and Si outermost. In rev-vdW-DF2 it had the lowest surface energy of 18 endings of 9 low-index faces that aren't polar, each in its smallest cell, at chemical potentials midway between those of the film's equilibria with its two neighbouring solids. In rev-vdW-DF2's tests of this slab with Cl, CO and an adatom, a finer k-mesh than the energies' moved an energy of adsorption by up to 0.02 eV (1.6%), a wider cell (where the site was the same) by 0.01 eV (1.2%), and more held layers by 0.09 eV (7.5%), where the percentages are of those energies' mean size.", "method": "Plane-wave PAW DFT in our DFT code. rev-vdW-DF2 made the structures and vibrations, from starts that learned potentials proposed, and r²SCAN+rVV10, optB88-vdW and RPBE are single points on those structures. optB88-vdW is close kin to rev-vdW-DF2, so their agreement shows little. RPBE has no dispersion, so it binds large fragments too weakly, to the slab and to each other. A star marks what is adsorbed. Energies are electronic, with no zero-point energy unless they say so. PET-MAD ran with D3 dispersion. The slab is Co36Si72, with its lowest 54 atoms held, in a cell of 1.12 nm² by 32.5 Å, with a dipole correction. Its k-mesh is 2×2 shifted for structures and 3×3 shifted for energies, which are extrapolated from a Gaussian smearing of 0.2 eV. Each energy had a search for lower electronic states. rev-vdW-DF2's also tested for a magnet, and the other methods have spin only where it found one. In a bond or a structure the slab's atoms are marked (s) and the layer's (l), and z is from the slab's highest atom under the layer alone. Atoms count as bonded within 1.22 times the sum of their covalent radii plus 0.1 Å, and hollows of different stacking aren't told apart. Wavenumbers are with the slab held still, so by the reduced mass the stretch of a bond to one of its atoms is too low, by up to about half where that atom is much the lighter. The layer is held still too, so the stretch of a heavy atom's bond to one of its light atoms can be several times too low. The layer serves as the surface. Its atoms stay near their places in the lowest arrangement found in which all touch the slab, and none of the slab's moves by over about 1.8 Å. Each energy is taken against that layer alone. Whatever the equation names is added to the whole layer. Whether such a layer would form, or last at a process's temperature, isn't tested here. Each reactant and product is at its lowest found, in a cell of its own with the whole layer. But SiH2I2* was sought by landing the free molecule, so a lower form may lie behind a barrier. A path may pass through such a form, and the values still count from the given one.", "the_layer_alone_in_rev-vdW-DF2": {"copies_by_their_bonds": {"Si to 1 Si": 9, "Si to 1 Co and 3 Si": 9}, "contacts_of_bonding_length_between_copies": {"Si–Si": 27}}, "search": "The learned potential PET-MAD began 18 scans and 40 guesses with the bonds half made, and refined the lowest. DFT tried 3 of its lowest paths, and a lower one may exist. Moves between sites are taken to be faster than the step.", "known_errors": ["Against 15 barriers of small molecules on Ru, Rh, Ir and NiAl, derived from measurements (three are those of functionals that match molecular beams, one of them RPBE), the mean absolute error was 0.41 eV (46% of the mean size) in rev-vdW-DF2, 0.50 (55%) in r²SCAN+rVV10, 0.35 (39%) in optB88-vdW and 0.16 (18%) in RPBE. On average rev-vdW-DF2 put the 7 from the gas 0.56 eV (77%) too low, the 5 splittings on the surface 0.29 eV (31%) too low and the 3 recombinations 0.28 eV (22%) too high. In rev-vdW-DF2, 29 differences between them of over 0.2 eV (0.87 on average) were 58% off, and 86% had the right sign. So rev-vdW-DF2 missed our pass mark (0.2 eV and 25%, with differences under 50% off and 85% right in sign). RPBE met it. Trends between faces are barely tested. No measured case had a halogen, a precursor or a large ligand, or was on Mo or a silicide.", "That check is of clean faces. Among spectators only two values were checked, water's binding among O on Ru and CO's barrier to burning among O on Rh (with 0.44 of a layer, against the measured 0.5), and the mean absolute error was 0.18 eV (20% of the mean size) in rev-vdW-DF2, 0.33 (37%) in r²SCAN+rVV10, 0.18 (21%) in optB88-vdW and 0.27 (30%) in RPBE. These are too few for a pass.", "A lower arrangement may exist. A fragment that is no step's reactant has seldom had such a start.", "Of 161 random states and tops on covered faces, a search twice as long from another seed found one lower by over 0.1 eV for 29 (18%), by 1.12 eV at most, and only a higher one for 25. It found one for 1 of the 2 that had none.", "In 14 random cases with no spin in the narrower cells, VASP's r²SCAN+rVV10 gave the saddles' heights over their two ends within 0.008 eV of this program's on average (1.0% of their mean size), and 0.04 eV at worst."], "outcome": "The top is a saddle that was converged on DFT's forces, with a negative curvature along its mode. DFT relaxations from its two sides gave the structures before and after it. Those could stop at 0.05 eV/Å, so either may be a shelf and no true minimum.", "top_above_the_reactants_eV": {"covered": {"rev-vdW-DF2": 0.4, "r²SCAN+rVV10": 0.37, "optB88-vdW": 0.49, "RPBE": 0.52, "range": "0.15 eV, 34% of their mean size (0.12 eV without RPBE)"}, "clean": {"rev-vdW-DF2": 0.34, "r²SCAN+rVV10": 0.24, "optB88-vdW": 0.46, "RPBE": 0.57}}, "top_above_the_free_molecule_eV": {"covered": {"rev-vdW-DF2": -0.12, "r²SCAN+rVV10": -0.15, "optB88-vdW": -0.12, "RPBE": 0.77, "range": "0.92 eV, 317% of their mean size (0.03 eV without RPBE)", "signs": "differ, but only by RPBE's"}, "clean": {"rev-vdW-DF2": -0.19, "r²SCAN+rVV10": -0.29, "optB88-vdW": -0.17, "RPBE": 0.8}}, "top_above_the_products_eV": {"covered": {"rev-vdW-DF2": 1.48, "r²SCAN+rVV10": 1.64, "optB88-vdW": 1.56, "RPBE": 1.47, "range": "0.17 eV, 11% of their mean size (0.16 eV without RPBE)"}, "clean": {"rev-vdW-DF2": 1.67, "r²SCAN+rVV10": 1.81, "optB88-vdW": 1.61, "RPBE": 1.6}}, "reaction_energy_eV": {"covered": {"rev-vdW-DF2": -1.07, "r²SCAN+rVV10": -1.27, "optB88-vdW": -1.07, "RPBE": -0.95, "range": "0.32 eV, 29% of their mean size (0.20 eV without RPBE)", "signs": "agree"}, "clean": {"rev-vdW-DF2": -1.33, "r²SCAN+rVV10": -1.57, "optB88-vdW": -1.15, "RPBE": -1.03}}, "rise_of_the_top_from_the_clean_face_eV": {"rev-vdW-DF2": 0.07, "r²SCAN+rVV10": 0.14, "optB88-vdW": 0.05, "RPBE": -0.04, "range": "0.18 eV, of values near zero (0.09 eV without RPBE)", "signs": "differ, but only by RPBE's"}, "rates": {"about": "By transition-state theory, at kT/h over the highest in free energy of the top and the two sides, with no tunnelling, diffusion or count of equivalent paths. Where two fragments meet, a constant is per site, and is to be multiplied by both coverages. The adsorbate's atoms vibrate harmonically on a rigid slab, with imaginary modes and those under 50 cm⁻¹ raised to that, which understates the entropy of what is loosely bound. They leave out the layer's own vibrations and the entropy of its arrangements.", "°C": [200, 300, 400], "forward": {"rev-vdW-DF2_zero_point_change_to_the_top_eV": -0.03, "rev-vdW-DF2_prefactor_over_the_top_at_300_°C_per_s": "1.3e+12", "log10_rate_constant_per_s": {"rev-vdW-DF2": [8.2, 8.9, 9.4], "r²SCAN+rVV10": [8.5, 9.1, 9.6], "optB88-vdW": [7.2, 8.1, 8.7], "RPBE": [6.9, 7.8, 8.4], "range": [1.6, 1.3, 1.2], "range_without_RPBE": [1.3, 1.0, 0.9]}}, "backward": {"rev-vdW-DF2_zero_point_change_to_the_top_eV": -0.02, "rev-vdW-DF2_prefactor_over_the_top_at_300_°C_per_s": "1.6e+12", "log10_rate_constant_per_s": {"rev-vdW-DF2": [-3.3, -0.6, 1.3], "r²SCAN+rVV10": [-5.0, -2.0, 0.1], "optB88-vdW": [-4.2, -1.3, 0.7], "RPBE": [-3.2, -0.5, 1.4], "range": [1.8, 1.5, 1.3], "range_without_RPBE": [1.7, 1.4, 1.2]}}, "from_the_gas": {"about": "Of an ideal gas that is trapped at every collision, and then either leaves or takes this step, on 15 sites a nm².", "collisions_per_site_and_s_at_10_Pa": [4800.0, 4400.0, 4000.0], "log10_chance_per_collision": {"rev-vdW-DF2": [-3.6, -3.7, -3.7], "r²SCAN+rVV10": [-3.3, -3.4, -3.4], "optB88-vdW": [-3.5, -3.6, -3.6], "RPBE": [-13.0, -11.5, -10.3], "range": [9.7, 8.1, 6.9], "range_without_RPBE": [0.3, 0.3, 0.3]}}}, "in_rev-vdW-DF2": {"apart": {"SiH2I2*": "no bond to the slab", "I*": "I to 1 Si", "SiH2I*": "Si to 1 Si"}, "along_the_path": {"before": {"eV_against_the_top_on_the_structures_mesh": -0.29, "parting_Si2–I5_Å": 2.47, "bonded": "no bond to the slab"}, "top": {"eV_against_the_top_on_the_structures_mesh": 0.0, "parting_Si2–I5_Å": 2.68, "bonded": "Si to 1 Si; I to 1 Si"}, "after": {"eV_against_the_top_on_the_structures_mesh": -1.44, "parting_Si2–I5_Å": 3.98, "bonded": "Si to 1 Si; I to 1 Si"}}, "at_the_top": {"bonds_to_the_slab_Å": {"Si2–Si(l)": [2.8], "I5–Si(l)": [2.96]}, "own_bonds_Å": {"I1–Si2": 2.44, "Si2–H3": 1.5, "Si2–H4": 1.5, "Si2–I5": 2.68}, "bader_charge_e": -0.06, "bader_charges_e": {"I1": -0.49, "Si2": 2.0, "H3": -0.6, "H4": -0.6, "I5": -0.37}, "work_function_eV": {"the_layer_alone": 5.13, "with_it": 5.0}, "wavenumbers_cm-1": "111i 14 21 24 41 68 130 161 351 598 645 691 737 1925 2059", "structure_Å": "I1 0.00 0.00 6.85; Si2 -1.35 0.27 4.83; H3 -1.44 -1.04 4.11; H4 -1.42 1.71 4.43; I5 -3.97 0.17 5.37; Si(l) 0.36 0.37 2.61; Si(l) -3.50 0.35 2.45"}}, "notes": ["SiH2I2* is taken as it lands from the gas, with no full bond from its Si to the slab. A form with one may be much lower, and may be the one in which it lands on another face.", "In RPBE the reactant lies above the free molecule at this structure, so barriers and rates from that state mean little there."], "run_times": ["a search for a fragment's layers with the learned potential PET-MAD (134 atoms): 4,875 s on 16 vCPUs (AMD EPYC).", "anneals by molecular dynamics, and relaxations with a learned potential, and not DFT (126 atoms): 145 s on one shared H100.", "relaxations with a learned potential, and not DFT (126 atoms): 2 s on one shared H100.", "rev-vdW-DF2 relaxation of a slab in our DFT code, 2 runs (126 atoms): 55 to 87 s each on 16 vCPUs (AMD EPYC).", "rev-vdW-DF2 single point on a slab in our DFT code, with a search for lower electronic states, 4 runs (126 to 131 atoms): 41 to 816 s each on 16 vCPUs (AMD EPYC, Intel Xeon).", "a search for a fragment's poses with the learned potential PET-MAD (131 atoms): 696 s on 16 vCPUs (AMD EPYC).", "a search for a step's saddles with the learned potential PET-MAD (131 atoms): 2,306 s on 16 vCPUs (AMD EPYC).", "rev-vdW-DF2 search for a saddle and its ends in our DFT code, with the learned potential PET-MAD choosing the steps (131 atoms): 1,962 s on 16 vCPUs (Intel Xeon).", "r²SCAN+rVV10 single point on a slab in our DFT code, with a search for lower electronic states, 2 runs (126 to 131 atoms): 258 to 444 s each on 16 vCPUs (AMD EPYC, Intel Xeon).", "optB88-vdW single point on a slab in our DFT code, with a search for lower electronic states, 2 runs (126 to 131 atoms): 83 to 108 s each on 16 vCPUs (AMD EPYC, Intel Xeon).", "RPBE single point on a slab in our DFT code, with a search for lower electronic states, 2 runs (126 to 131 atoms): 41 to 68 s each on 16 vCPUs (AMD EPYC).", "rev-vdW-DF2 force constants of an adsorbate by finite differences in our DFT code (131 atoms): 1,087 s on 16 vCPUs (Intel Xeon)."]}